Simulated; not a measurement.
{"formula": "Al4SiO8", "space_group": "C2/m", "property": "lattice thermal conductivity", "of": {"temperature_K": 600}, "method": {"name": "the phonons' Boltzmann equation with three-phonon, four-phonon and isotope scattering, and wave-like tunnelling between branches, on forces from r²SCAN", "program": "The DFT code, phono3py 4.13 and FourPhonon 1.3, with our own scripts for the force constants", "known_error": "In our test of r²SCAN near 300 K on 44 crystals that are bonded in three dimensions, it lay typically 13% above single crystals' measured values and 50% above polycrystals', and one in ten was off by a factor of 2."}, "notes": ["The crystal is taken as perfectly ordered, and any mixing of its elements on one kind of site, as in a solid solution, would usually lower the conductivity, and greatly if their masses differ widely.", "The conductivity is a mean over directions, for the perfect lattice as it is at 0 K, whether or not that survives to this temperature.", "The force constants were fitted to the forces in 108 randomly displaced supercells, with Born charges found by perturbation theory with r²SCAN.", "The strongest bonds set the cubic forces' share, which says little of a loosely held atom.", "The carriers' medians are weighted by the heat that each mode carries, and that of the free path needn't be the product of the other two. These medians follow whichever modes still carry the heat, so more scattering can raise them.", "The carriers' speed along a direction is only its part that way, and the figures that name no direction are of the mean.", "Branches are counted from the lowest at each wavevector.", "The phonons' mesh has 510 wavevectors, and a listed mode's share of the heat is that of all its equivalent wavevectors together. The modes nearest Γ also stand for the longer waves that the mesh misses, so their shares, and those of the lowest frequencies, depend on the mesh.", "Tunnelling between branches is in the conductivity, and is left out of the shares of the heat and of the medians.", "The grains' walls are taken to scatter every phonon. The values by axis within one grain have the bulk crystal's tunnelling.", "An element's sites are numbered in the order in which the structure lists them.", "Wavevectors q are in the reciprocal axes of the conventional cell.", "The remaining notes are on the crystal's structure and ground state.", "The gap in r²SCAN is typically 20 to 30% too narrow, by our tests."], "structure": {"cell": {"a": 11.779, "b": 2.854, "c": 9.036, "beta": 125.56}, "sites": [["Al", "4i", 0.2415, 0, 0.6399], ["Al", "4i", 0.4611, 0, 0.2804], ["Si", "2a", 0, 0, 0], ["O", "4i", 0.1116, 0, 0.6974], ["O", "4i", 0.1577, 0, 0.2116], ["O", "4i", 0.3558, 0, 0.5391], ["O", "4i", 0.4427, 0, 0.0728]], "relaxed_in": "r²SCAN", "starting_structure": "a calculated one from the Open Quantum Materials Database"}, "values": {"conductivity_W_per_m_K": 12, "conductivity_by_axis_W_per_m_K": {"a": 7.7, "b": 18, "c": 9.9}, "principal_conductivities_W_per_m_K": [7.7, 11, 18], "isotopically_pure_conductivity_W_per_m_K": 12, "conductivity_in_100_nm_grains_W_per_m_K": 9.5, "conductivity_by_axis_within_one_100_nm_grain_W_per_m_K": {"a": 5.7, "b": 15, "c": 7.2}, "frequency_below_which_heat_is_carried_in_100_nm_grains_cm-1": {"50%": 189, "90%": 436}, "percent_of_heat_by_the_lowest_three_branches_in_100_nm_grains": 55, "lattice_thermal_diffusivity_mm2_per_s": 3.2, "isochoric_heat_capacity_MJ_per_m3_K": 3.79, "heat_carriers": {"median_free_path_nm": 16, "median_speed_km_per_s": 5.1, "median_lifetime_ps": 3.0, "percent_of_heat_capacity_that_carries_half_the_heat": 1.4}, "heat_carriers_along_the_best_direction": {"median_speed_km_per_s": 4.1, "median_lifetime_ps": 2.1, "percent_of_heat_capacity_that_carries_half_the_heat": 2.0}, "heat_carriers_along_the_worst_direction": {"median_speed_km_per_s": 3.7, "median_lifetime_ps": 4.3, "percent_of_heat_capacity_that_carries_half_the_heat": 0.31}, "frequency_below_which_heat_is_carried_cm-1": {"50%": 154, "90%": 379}, "percent_of_heat_by_frequency_cm-1": {"0 to 100": 30, "100 to 200": 34, "200 to 300": 18, "300 to 400": 8, "400 to 500": 4, "500 to 600": 2, "over 600": 3}, "percent_of_heat_by_branch": {"1": 20, "2": 24, "3": 20, "4": 4, "5": 6, "6": 3, "7 to 39": 23}, "modes_that_carry_the_most_heat": [{"branch": 3, "at": "q = (0, 0, 1/5)", "equivalent_wavevectors": 2, "frequency_cm-1": 97, "speed_km_per_s": 10, "lifetime_ps": 14, "percent_of_heat": 3.6}, {"branch": 2, "at": "q = (0, 1/17, 0)", "equivalent_wavevectors": 2, "frequency_cm-1": 41, "speed_km_per_s": 6.1, "lifetime_ps": 55, "percent_of_heat": 3.2}, {"branch": 2, "at": "q = (1/3, 0, −1/5)", "equivalent_wavevectors": 2, "frequency_cm-1": 58, "speed_km_per_s": 5.9, "lifetime_ps": 26, "percent_of_heat": 2.2}, {"branch": 1, "at": "q = (0, 1/17, 1/5)", "equivalent_wavevectors": 4, "frequency_cm-1": 65, "speed_km_per_s": 5.7, "lifetime_ps": 16, "percent_of_heat": 1.9}, {"branch": 1, "at": "q = (1/3, 0, −1/5)", "equivalent_wavevectors": 2, "frequency_cm-1": 49, "speed_km_per_s": 4.9, "lifetime_ps": 30, "percent_of_heat": 1.8}, {"branch": 3, "at": "q = (1/3, 0, 0)", "equivalent_wavevectors": 2, "frequency_cm-1": 100, "speed_km_per_s": 8.8, "lifetime_ps": 9.2, "percent_of_heat": 1.6}, {"branch": 3, "at": "q = (1/3, 1/17, −1/5)", "equivalent_wavevectors": 4, "frequency_cm-1": 120, "speed_km_per_s": 9.9, "lifetime_ps": 4.3, "percent_of_heat": 1.6}, {"branch": 3, "at": "q = (1/3, 1/17, 0)", "equivalent_wavevectors": 4, "frequency_cm-1": 128, "speed_km_per_s": 9.4, "lifetime_ps": 4.8, "percent_of_heat": 1.6}], "heat_capacity_weighted_anharmonic_linewidth_percent_of_frequency": 2.4, "cubic_forces_at_classical_thermal_displacements_percent_of_harmonic": 16, "four_phonon_percent_of_heat_carrying_phonons_scattering": 7, "tunnelling_percent_of_conductivity": 9}, "ground_state": {"method": "r²SCAN", "program": "dft", "energy_above_hull_meV_per_atom": 61, "magnetic_order": "none"}, "notes_on_the_results": {"notes": ["The direction of the lowest principal value lies 3° from a.", "The conductivity would be 8% higher without four-phonon scattering, and 1% lower in the relaxation-time approximation.", "Our own correction for the longest sound waves, which phono3py's mesh samples poorly, gives 12% of the conductivity.", "Tunnelling isn't calculated again for the mean values without four-phonon scattering, with one isotope of each element and in grains, but is held at 1.1 W/(m K).", "By the fitted force constants, the lowest optical mode at Γ is 183 cm⁻¹, moving the atoms mostly along b, with 63% of its kinetic energy on Al (59% on Al2) and 37% on O (31% on O1); and the lowest mode of the waves that double the cell, at the zone-boundary point q = (1, 0, 0), is 108 cm⁻¹, with 64% of its kinetic energy on O (24% on O1 and 19% on O4), 20% on Si and 16% on Al (12% on Al2).", "A separate calculation of its harmonic spectrum, by frozen waves, found no imaginary mode at its own wavevectors."]}, "run_times": {"this_property": ["Drawing of randomly displaced supercells: 2 s on 4 vCPUs (Intel Xeon).", "r²SCAN single point, 111 runs: from 4 s (39 atoms, 2×2×2 k-mesh) to 73 s (65 atoms, 12 k-points) on 4 vCPUs, summing to 31 min.", "r²SCAN single point (65 atoms, 2×2×2 k-mesh): 6 s on 16 vCPUs (AMD EPYC).", "r²SCAN DFPT permittivity and Born charges with their ground state (13 atoms, 80 k-points, further k-points of its own for the field's response): 5 s on 16 vCPUs (AMD EPYC).", "phono3py and FourPhonon, phonon Boltzmann transport with three-phonon scattering and randomly sampled four-phonon processes, after a fit of force constants to given forces (13 atoms, 510 three-phonon q-points): 4.5 min on 16 vCPUs (AMD EPYC).", "Together these used 3.3 vCPU-hours."]}}